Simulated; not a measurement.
{"formula": "AgSbSe2F6", "space_group": "C2/c", "property": "surface energy and band edges", "of": {"face": "(1 0 0)", "terminations": ["Ag0.5F2 (out of AgF2), with F at 0.49 Å beneath it as cut", "0.5 Ag (out of AgF2), with Se at 1.23 Å beneath it as cut"]}, "method": {"name": "r²SCAN on a slab", "program": "dft"}, "notes": ["The cut shares one plane's atoms unevenly between the two sides, and a face that ends in a whole plane can have very different values.", "The cut breaks 5.2 Ag–F (2.41 to 2.57 Å) bonds per nm², for the two new faces together.", "The slab's two sides differ, so its energy and stress are their means, and any pair of numbers is in the order of the terminations.", "The slab is bare and stoichiometric. A learned potential (PET-OMat) chose its cut.", "The values leave out spin–orbit coupling.", "The remaining notes are on the crystal's structure and ground state.", "r²SCAN puts Cu's and Ag's filled d levels too high, so such a compound's gap is typically 1 to 2 eV too narrow, and can close."], "caution": "Some of these results are doubtful; see the notes after them.", "values": {"mean_surface_energy_J_per_m2": null, "ionisation_energy_eV": null, "electron_affinity_eV": null}, "structure": {"cell": {"a": 21.846, "b": 10.665, "c": 10.721, "beta": 118.8}, "sites": [["Ag", "4e", 0, 0.026, 0.25], ["Ag", "8f", 0.1686, 0.4756, 0.6555], ["Sb", "4c", 0.25, 0.25, 0], ["Sb", "4d", 0.25, 0.25, 0.5], ["Sb", "4e", 0, 0.4749, 0.25], ["Se", "8f", 0.0461, 0.1727, 0.6067], ["Se", "8f", 0.0673, 0.1616, 0.0873], ["Se", "8f", 0.1045, 0.0285, 0.5332], ["F", "4e", 0, 0.2974, 0.25], ["F", "4e", 0, 0.6524, 0.25], ["F", "8f", 0.0519, 0.4764, 0.4518], ["F", "8f", 0.0846, 0.474, 0.2407], ["F", "8f", 0.1653, 0.2874, 0.5024], ["F", "8f", 0.1694, 0.1514, 0.8953], ["F", "8f", 0.1931, 0.3803, 0.0102], ["F", "8f", 0.2056, 0.1182, 0.3692], ["F", "8f", 0.2251, 0.3644, 0.3469], ["F", "8f", 0.2397, 0.3202, 0.8277]], "relaxed_in": "r²SCAN", "starting_structure": "a measured one from the Crystallography Open Database", "slab": {"atoms": 180, "thickness_A": 28.7, "surface_cell": {"a": 10.72, "b": 10.66, "gamma": 90.0}}}, "ground_state": {"method": "r²SCAN", "program": "dft", "energy_above_hull_meV_per_atom": 0, "magnetic_order": "none"}, "notes_on_the_results": {"notes": ["As cut, the slab has an electric field inside, from a polar cut or from charge that passes between its sides, and it wasn't relaxed. Another termination of this face needn't have one. Such a field tilts a slab's levels, and makes its energy depend on its thickness. So its figures are unreliable, and none is given as a value."], "on_the_method": {"known_error": "None applies, since it gives no value."}}, "run_times": {"this_property": ["The learned potential PET-OMat, first guess at the structure, which DFT may not use (60 atoms): 15 s on 4 vCPUs (Intel Xeon).", "The learned potential PET-OMat, screening and relaxations of candidate slabs, 4 runs: from 4.0 min (at most 128 atoms, 1 face) to 14 min (at most 128 atoms, 12 faces) on 16 vCPUs (AMD EPYC), summing to 32 min.", "r²SCAN single point, 16 runs: from 21 s (60 atoms, 12 k-points) to 10 min (180 atoms, 4 k-points, cell with vacuum) on 16 vCPUs, summing to 47 min.", "r²SCAN single point, 2 runs (180 atoms, cell with vacuum): 23 min (30 k-points) and 25 min (36 k-points) on 32 vCPUs (Intel Xeon).", "r²SCAN relaxation in a fixed cell, 5 runs (4 k-points, cell with vacuum): from 4.4 min (120 atoms, 8 steps) to 12 min (180 atoms, 11 steps) on 16 vCPUs (Intel Xeon), summing to 39 min.", "r²SCAN single point with band energies, 4 runs: from 14 s (60 atoms, 8 k-points, bands at 1 k-point) to 15 min (180 atoms, 4 k-points, bands at 14 k-points, cell with vacuum) on 16 vCPUs (Intel Xeon), summing to 26 min.", "HSE06 single point with band energies (60 atoms, 6 k-points, bands at 1 k-point): 86 s on 32 vCPUs (Intel Xeon).", "HSE06 single point (120 atoms, 4 k-points, cell with vacuum): 11 min on 16 vCPUs (Intel Xeon).", "Together these used 68 vCPU-hours.", "These runs were for 5 cuts of its faces together."]}}